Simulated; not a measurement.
{"formula": "K2PaUTe4", "space_group": "P2/m", "property": "relaxed structure and formation energy", "method": {"name": "r²SCAN+rVV10", "program": "dft", "known_error": "On compounds of Pa to Cm in our tests, with or without rVV10, it missed over 50 measured formation enthalpies by 0.07 to 0.08 eV per atom and 147 volumes by 2.2% on average. Its competing phases and elements may have used any of our builds. Put on one zero, their energies agreed within 0.13 meV per atom in nine of ten, but about one magnetic run in fifty ended in another state."}, "notes": ["A learned potential took the relaxation's first steps, and DFT finished it. No distortion of lower symmetry was looked for, except any that an order of spins or orbitals brings, so the crystal may be unstable against one.", "The values with spin–orbit coupling rest on a further run, with no atom moved and the spins started along c. All the others leave it out. With Pa to Cm we haven't tested the coupling's effect on the formation energy against measurement, and it can differ much between functionals and between programs.", "The hull is built from a list of measured and predicted phases of these elements, in the same method. Most of those were relaxed by a learned potential and then loosely by DFT, which in a few left the potential's cell as it was.", "In our tests the cohesive energies of Th to Cm missed by up to 1 eV per atom.", "The states at the Fermi level are averaged over about 0.1 eV.", "A label such as K1 counts that element's sites, in the structure's order.", "The formation energy is relative to bcc K, tetragonal Pa, α-U and trigonal Te.", "Our list of phases has no other structure of this formula, so none was compared.", "Few compounds of Pa have been made, so a missing competing phase is likelier than usual.", "A partly filled 5f shell has several states in r²SCAN, and a calculation can end in one that is up to 0.1 eV per atom above the lowest, with another gap and another ranking of the magnetic orders. In our tests, r²SCAN's volumes for metals with moments on uranium, plutonium or americium ran from 6% too small to 15% too large.", "The moments on protactinium and uranium are the spins alone, without the orbital moment, which opposes the spin and is usually as large or larger. The real moments on protactinium and uranium, and their order, may be quite different, and in many such metals they vanish.", "Protactinium and uranium have no stable isotopes, so this crystal is radioactive.", "r²SCAN+rVV10 can give a metal moments that are too large, or that the real one lacks, and can choose the wrong order."], "caution": "Some of these results are doubtful; see the notes after them.", "structure": {"cell": {"a": 7.793, "b": 4.443, "c": 8.639, "beta": 107.03}, "sites": [["K", "1a", 0, 0, 0], ["K", "1e", 0.5, 0.5, 0], ["Pa", "1f", 0, 0.5, 0.5], ["U", "1g", 0.5, 0, 0.5], ["Te", "2m", 0.2387, 0, 0.7196], ["Te", "2n", 0.2572, 0.5, 0.2802]], "relaxed_in": "r²SCAN+rVV10", "before_relaxation": {"source": "a calculated one from the Alexandria database", "space_group": "P2/m", "cell": {"a": 7.674, "b": 4.421, "c": 8.835, "beta": 106.74}, "sites": [["K", "1a", 0, 0, 0], ["K", "1e", 0.5, 0.5, 0], ["Pa", "1f", 0, 0.5, 0.5], ["U", "1g", 0.5, 0, 0.5], ["Te", "2m", 0.2369, 0, 0.7155], ["Te", "2n", 0.2602, 0.5, 0.2854]]}}, "values": {"formation_energy_eV_per_atom": -1.198, "energy_above_hull_meV_per_atom": 9, "cohesive_energy_eV_per_atom": 4.29, "band_gap_eV": 0.0, "states_at_fermi_level_per_eV_per_atom": 0.29, "unenhanced_sommerfeld_coefficient_mJ_per_K2_per_mol_of_atoms": 0.68, "density_g_per_cm3": 6.14, "volume_Å3_per_atom": 35.75, "magnetic_order": "antiferromagnetic", "kind_of_order_is_decided_in_this_method": false, "net_moment_μB_per_formula_unit": 0.0, "formation_energy_with_spin_orbit_eV_per_atom": -1.176, "band_gap_with_spin_orbit_eV": 0.0, "states_at_fermi_level_with_spin_orbit_per_eV_per_atom": 0.39, "dimensions_of_bonding": 3, "is_polar": false, "nearest_neighbours_Å": {"Pa–Te": 3.14, "U–Te": 3.16, "K–Te": 3.46}, "neighbours": {"K1": "6 Te at 3.46 Å [KTe₆ octahedron, angles 80 to 100°]", "K2": "6 Te (4 at 3.47 and 2 at 3.48 Å) [KTe₆ octahedron, angles 80 to 100°]", "Pa": "6 Te (2 at 3.14 and 4 at 3.15 Å) [PaTe₆ octahedron]", "U": "6 Te at 3.16 Å [UTe₆ octahedron]", "Te1": "2 Pa at 3.15 Å, 1 U at 3.16 Å and 3 K (1 at 3.46 and 2 at 3.47 Å)", "Te2": "1 Pa at 3.14 Å, 2 U at 3.16 Å and 3 K (2 at 3.46 and 1 at 3.48 Å)"}, "lowest_mixture_of_other_formulas": [{"formula": "KUTe2", "space_group": "R-3m", "share_of_atoms": 0.5, "formation_energy_eV_per_atom": -1.249, "structure_is_from": "Alexandria"}, {"formula": "K2PaTe3", "space_group": "C2/m", "share_of_atoms": 0.375, "formation_energy_eV_per_atom": -1.274, "structure_is_by_analogy": true}, {"formula": "Pa7Te12", "space_group": "P-6", "share_of_atoms": 0.092, "formation_energy_eV_per_atom": -1.039, "structure_is_by_analogy": true}, {"formula": "Pa7Te", "space_group": "Fm-3m", "share_of_atoms": 0.033, "formation_energy_eV_per_atom": -0.245, "structure_is_from": "Alexandria"}], "energy_above_that_mixture_meV_per_atom": 9}, "notes_on_the_results": {"notes": ["Through its 6 Te, Pa shares edges with 2 Pa and 4 U. Through its 6 Te, U shares edges with 4 Pa and 2 U. That count leaves out K.", "The magnetic order is undecided, since the lowest states are too close to rank with confidence.", "It has no gap, as the valence and conduction bands overlap, by at least 0.49 eV. DFT can miss strong correlation in the 5f bands of protactinium and uranium, so the real states at the Fermi level may be quite different.", "With spin–orbit coupling it has no gap, as the valence and conduction bands overlap by at least 0.53 eV. Without it there is none, as they overlap by at least 0.49 eV. The two overlaps come from different k-points, so a change in them needn't all be the coupling's."]}, "run_times": {"relaxation_and_ground_state": ["The learned potential PET-OMat, first guess at the structure, which DFT may not use (8 atoms): 6 s on 4 vCPUs (AMD EPYC).", "r²SCAN+rVV10 single point (8 atoms, 36 k-points, spin-polarised): 2.2 min on 4 vCPUs (Intel Xeon).", "r²SCAN+rVV10 single point, 17 runs (spin-polarised, light settings): from 25 s (8 atoms, 128 k-points) to 8.6 min (32 atoms, 32 k-points) on 16 vCPUs, summing to 41 min.", "r²SCAN+rVV10 relaxation, 5 runs (spin-polarised): from 2.3 min (8 atoms, 140 k-points, 4 steps) to 7.6 min (8 atoms, 320 k-points, 4 steps) on 16 vCPUs, summing to 23 min.", "r²SCAN+rVV10 single point (8 atoms, 120 k-points, light settings): 32 s on 4 vCPUs (Intel Xeon).", "r²SCAN+rVV10 single point with band energies, 2 runs (16 atoms, 160 k-points, spin-polarised): 4.5 min (bands at 11 k-points) and 5.6 min (bands at 146 k-points) on 16 vCPUs (Intel Xeon).", "r²SCAN+rVV10 single point with density of states (16 atoms, 40 k-points, 320-point k-mesh for the density of states, spin-polarised): 2.4 min on 16 vCPUs (Intel Xeon).", "r²SCAN+rVV10+SOC single point with density of states (16 atoms, 40 k-points, 320-point k-mesh for the density of states): 49 min on 16 vCPUs (Intel Xeon).", "r²SCAN+rVV10+SOC single point with band energies (16 atoms, 40 k-points, bands at 13 k-points): 34 min on 16 vCPUs (Intel Xeon).", "Together these used 43 vCPU-hours."]}}